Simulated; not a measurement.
{"formula": "NaPuBr4", "space_group": "C2/m", "property": "electric field gradients and quadrupole couplings", "method": {"name": "r²SCAN+rVV10", "program": "dft", "known_error": "In our tests on 74 crystals, none a known magnet or with a U, 83 quadrupole couplings lay typically 10% from the measured ones, but small ones can be far off, and in four salts with nearly degenerate d orbitals Fe's Mössbauer splittings were mostly 1.6 to 3 times too large."}, "notes": ["The gradients are for atoms at rest. Vzz is the tensor's principal value of largest size. A coupling is the size of eQVzz/h, for the isotope's tabulated quadrupole moment Q (Stone, IAEA, INDC(NDS)-0833, 2021). A site's number counts its element's sites in the structure's order.", "Spin–orbit coupling is left out, which can move the gradients at and beside Pu. In our tests it moved some heavy elements' by next to nothing, and Bi's in Bi₂Se₃ by over half.", "The gradients are those of the magnetic state, whose order, uneven filling of the orbitals or slight distortion can give a site a gradient or an asymmetry that the structure's symmetry forbids. Where it makes a site's atoms differ, the largest is given. An NQR line leaves out the hyperfine field of that order, which would split it.", "The remaining notes are on the crystal's structure and ground state.", "A partly filled 5f shell has several states in r²SCAN, and a calculation can end in one that is up to 0.1 eV per atom above the lowest, with another gap and another ranking of the magnetic orders.", "r²SCAN puts the filled 5f levels of plutonium too high and the empty ones too low, so the real gap may be much wider than r²SCAN's, as it was by 1.5 to 2 eV in our tests of three dioxides.", "With spin–orbit coupling a gap in r²SCAN+rVV10 is usually too narrow, so it needn't be nearer the real one than the gap without.", "r²SCAN+rVV10 can choose the wrong magnetic order, or give one to a crystal that really has none."], "caution": "Some of these results are doubtful; see the notes after them.", "values": {"sites": {"Na": {"Vzz_1e21_V_per_m2": 0.43, "asymmetry": 0.44, "isotope": "23Na", "quadrupole_coupling_size_MHz": 1.09, "highest_NQR_line_MHz": 0.562}, "Pu": {"Vzz_1e21_V_per_m2": null}, "Br1": {"Vzz_1e21_V_per_m2": -7.06, "asymmetry": 0.24, "Vzz_axis": "towards a neighbouring Na", "isotope": "79Br", "quadrupole_coupling_size_MHz": 52.7, "highest_NQR_line_MHz": 26.6}, "Br2": {"Vzz_1e21_V_per_m2": 6.9, "asymmetry": 0.22, "Vzz_axis": "towards a neighbouring Pu", "isotope": "79Br", "quadrupole_coupling_size_MHz": 51.5, "highest_NQR_line_MHz": 26.0}}}, "structure": {"cell": {"a": 12.597, "b": 4.356, "c": 7.326, "beta": 100.9}, "sites": [["Na", "2a", 0, 0, 0], ["Pu", "2d", 0, 0.5, 0.5], ["Br", "4i", 0.1279, 0, 0.3882], ["Br", "4i", 0.3777, 0, 0.1358]], "relaxed_in": "r²SCAN+rVV10", "starting_structure": "a calculated one from the Alexandria database"}, "ground_state": {"method": "r²SCAN+rVV10", "program": "dft", "energy_above_hull_meV_per_atom": 44, "magnetic_order": "antiferromagnetic"}, "notes_on_the_results": {"notes": ["In 10²¹ V/m², Vzz comes out as −28.1 (asymmetry 0.84) at Pu. That isn't given as a value, since the f shell may be partly filled, and this calculation can't be relied on for which of its orbitals are filled.", "By Löwdin's projections, Br1's p orbital along the axis of Vzz holds 1.83 electrons, and the two across it 1.75 each on average; Br2's p orbital along the axis of Vzz holds 1.76 electrons, and the two across it 1.85 each on average. These counts move charge from anions to cations, so they compare only between sites with like neighbours, and to about 0.03 electron. In our tests an imbalance of under 0.2 electron followed the gradient poorly.", "Where the asymmetry is near 1, Vzz's sign and axis say little.", "The remaining notes are on the crystal's structure and ground state.", "The ground state's moments on plutonium are the spins alone, without the orbital moments that spin–orbit coupling brings. The real moments on plutonium, and their order, may be quite different, or they may vanish."]}, "run_times": {"this_property": ["r²SCAN+rVV10 single point with electric field gradients (12 atoms, 120 k-points, spin-polarised): 81 s on 16 vCPUs (Intel Xeon).", "r²SCAN+rVV10 single point (12 atoms, 120 k-points, spin-polarised): 71 s on 16 vCPUs (Intel Xeon).", "Together these used 41 vCPU-minutes."]}}